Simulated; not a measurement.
{"formula": "C18H26K2N2O4S4", "space_group": "P-1", "property": "band gap under pressure", "method": {"name": "r²SCAN+rVV10, from cells of slightly less and more volume with the shape and atoms relaxed, at 0 K", "program": "dft", "known_error": "In our tests of r²SCAN on nine mostly stiff crystals without moments, the gap's dE/d ln V was on average 1.0 eV from the measured one and its dE/dP 7 meV per GPa, though a soft crystal's error per GPa can be many times that."}, "notes": ["Its molecules, chains or layers are only weakly bound to one another, so the modulus, and any slope per GPa, is rough.", "The remaining notes are on the crystal's structure and ground state.", "The gap in r²SCAN+rVV10 is typically 20 to 30% too narrow, by our tests."], "caution": "Some of these results are doubtful; see the notes after them.", "structure": {"cell": {"a": 6.333, "b": 7.98, "c": 12.025, "alpha": 102.23, "beta": 102.98, "gamma": 92.35}, "sites": [["K", "2i", 0.0852, 0.1778, 0.4068], ["C", "2i", 0.0129, 0.1233, 0.8259], ["C", "2i", 0.0903, 0.7952, 0.8654], ["C", "2i", 0.1142, 0.1442, 0.1378], ["C", "2i", 0.124, 0.6182, 0.888], ["C", "2i", 0.1526, 0.9812, 0.1567], ["C", "2i", 0.2163, 0.063, 0.828], ["C", "2i", 0.2553, 0.9005, 0.8483], ["C", "2i", 0.3383, 0.4711, 0.7554], ["C", "2i", 0.4951, 0.4282, 0.0326], ["O", "2i", 0.2807, 0.0052, 0.5639], ["O", "2i", 0.4746, 0.7033, 0.5418], ["N", "2i", 0.3237, 0.5493, 0.8649], ["H", "2i", 0.0164, 0.4699, 0.1646], ["H", "2i", 0.0187, 0.7516, 0.1923], ["H", "2i", 0.1306, 0.6232, 0.9806], ["H", "2i", 0.2442, 0.2269, 0.1266], ["H", "2i", 0.3119, 0.9348, 0.1595], ["H", "2i", 0.343, 0.1418, 0.8104], ["H", "2i", 0.3758, 0.1012, 0.6178], ["H", "2i", 0.3669, 0.9054, 0.5585], ["H", "2i", 0.343, 0.4258, 0.0604], ["H", "2i", 0.4131, 0.853, 0.8474], ["H", "2i", 0.3861, 0.621, 0.5658], ["H", "2i", 0.4519, 0.6622, 0.4564], ["H", "2i", 0.4968, 0.6952, 0.0256], ["S", "2i", 0.1248, 0.4709, 0.6393], ["S", "2i", 0.4293, 0.624, 0.2627]], "relaxed_in": "r²SCAN+rVV10", "starting_structure": "a measured one from the Crystallography Open Database"}, "values": {"gap_slope_with_pressure_meV_per_GPa": 8.3, "gap_slope_with_log_volume_eV": -0.13, "least_direct_gap_slope_with_log_volume_eV": -0.14, "hydrostatic_bulk_modulus_GPa": 16.2}, "ground_state": {"method": "r²SCAN+rVV10", "program": "dft", "energy_above_hull_meV_per_atom": 121, "band_gap_eV": 2.98, "magnetic_order": "none"}, "notes_on_the_results": {"notes": ["With 2% less and more volume (steps of 0.02 in ln V), and the shape and atoms relaxed, the pressure changes by +0.35 and −0.30 GPa, which is a bulk modulus of 16.2 GPa. Each 1% of volume changes a by 0.49%, b by 0.27% and c by 0.28%, and the angles too.", "The r²SCAN+rVV10 gap changes by +3 meV when squeezed and by −2 meV when stretched, so dE/d ln V is −0.13 eV and dE/dP is 8.3 meV per GPa.", "The gap stays direct, so the least direct gap has nearly the same slope.", "A slope of under 1 eV in the volume is within the method's error, so even its sign is unsure."]}, "run_times": {"this_property": ["r²SCAN+rVV10 relaxation in a fixed cell, 11 runs (56 atoms, 72 k-points): from 27 s (2 steps) to 98 s (8 steps) on 16 vCPUs (AMD EPYC), summing to 12 min.", "r²SCAN+rVV10 single point with band energies, 3 runs (56 atoms, 20 k-points): from 13 s (bands at 42 k-points) to 18 s (bands at 41 k-points) on 16 vCPUs (AMD EPYC), summing to 47 s.", "Together these used 3.4 vCPU-hours."]}}